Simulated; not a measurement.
{"formula": "K3Ta2AsS11", "space_group": "Cc", "property": "relaxed structure and ground state", "method": {"name": "HSEsol", "program": "dft", "in_general": "The crystal is relaxed with density functional theory in a plane-wave PAW code, using HSEsol, a hybrid of PBEsol with a quarter of exact exchange at short range, with spin. DFT starts from a learned potential's guess (PET-MAD or PET-OMat) where that lies near the starting structure, and from the starting structure too where the guess goes far. A few collinear magnetic orders are tried wherever a moment survives, and the relaxation keeps the starting symmetry unless such an order lowers it. All this is at 0 K, for perfectly ordered crystals, without zero-point energy, spin–orbit coupling, a Hubbard U or long-range dispersion forces. Here r²SCAN relaxes each crystal first and searches its magnetic orders. HSEsol then relaxes it again on a coarser k-mesh, and its energy is corrected to the usual mesh by the change that r²SCAN shows between the two. In HSE06, where we tested it, that leaves an error of about 2 meV per atom in an insulator, and up to 20 in a metal. Where both functionals give a crystal no moments and a gap of over 0.15 eV, and r²SCAN shows that the coarser mesh displaces its structure, that is corrected in the same way.", "caveats": ["HSEsol keeps HSE06's screening length, which HSE06's authors chose partly by its agreement with 13 solids' measured band gaps, and this crystal may have been among them."]}, "values": {"volume_Å3_per_atom": 24.61, "density_g_per_cm3": 3.6, "formation_energy_eV_per_atom": -0.945, "band_gap_eV": 2.73, "least_direct_gap_eV": 2.81, "magnetic_order": "none"}, "structure": {"cell": {"a": 14.256, "b": 12.583, "c": 9.46, "beta": 99.54}, "sites": [["K", "4a", 0, 0.0663, 0], ["K", "4a", 0.1211, 0.4135, 0.7574], ["K", "4a", 0.2463, 0.0698, 0.6569], ["Ta", "4a", 0.2006, 0.23, 0.279], ["Ta", "4a", 0.3892, 0.2926, 0.0968], ["As", "4a", 0.4632, 0.1521, 0.8308], ["S", "4a", 0.0377, 0.1654, 0.6857], ["S", "4a", 0.0982, 0.3032, 0.0706], ["S", "4a", 0.1177, 0.3481, 0.4269], ["S", "4a", 0.1329, 0.0799, 0.3314], ["S", "4a", 0.2066, 0.2062, 0.0236], ["S", "4a", 0.3011, 0.4565, 0.0372], ["S", "4a", 0.3065, 0.4067, 0.2447], ["S", "4a", 0.3321, 0.2517, 0.4796], ["S", "4a", 0.3683, 0.1677, 0.3093], ["S", "4a", 0.4012, 0.313, 0.8416], ["S", "4a", 0.4053, 0.1013, 0.0293]], "relaxed_in": "HSEsol", "starting_structure": "a measured one from the Crystallography Open Database", "before_relaxation": {"space_group": "Cc", "cell": {"a": 14.257, "b": 12.415, "c": 9.451, "beta": 100.12}, "sites": [["K", "4a", 0, 0.0671, 0], ["K", "4a", 0.1236, 0.4172, 0.7559], ["K", "4a", 0.2477, 0.0752, 0.6657], ["Ta", "4a", 0.2015, 0.2287, 0.2781], ["Ta", "4a", 0.3895, 0.2894, 0.094], ["As", "4a", 0.4659, 0.1484, 0.8279], ["S", "4a", 0.0386, 0.1686, 0.6828], ["S", "4a", 0.0967, 0.3052, 0.0686], ["S", "4a", 0.1202, 0.3489, 0.4289], ["S", "4a", 0.1321, 0.0787, 0.3321], ["S", "4a", 0.2045, 0.2043, 0.0201], ["S", "4a", 0.3028, 0.4581, 0.035], ["S", "4a", 0.3089, 0.4073, 0.2439], ["S", "4a", 0.336, 0.2475, 0.4804], ["S", "4a", 0.3691, 0.1612, 0.3073], ["S", "4a", 0.3999, 0.3108, 0.8359], ["S", "4a", 0.4057, 0.0947, 0.0237]]}}, "measured": ["Measured at 100 K: a = 14.257 Å, b = 12.415 Å, c = 9.451 Å and β = 100.12° (Bera et al., Journal of the American Chemical Society, 2008; COD 4101693). The relaxed volume is 1.6% larger. In the measured cell, the relaxed fractional coordinates put every atom within 0.12 Å of its measured place."], "notes_on_the_results": {"notes": ["Relaxed K₃Ta₂AsS₁₁: space group Cc, 34 atoms in the primitive cell, 24.61 Å³ per atom, 3.60 g/cm³", "Neighbours: K1 has 10 S at 3.23 to 3.70 Å [2 more S at 4.03 to 4.11 Å]. K2 has 11 S at 3.23 to 3.97 Å and 1 As at 3.88 Å [1 more S at 4.14 Å]. K3 has 10 S at 3.13 to 4.00 Å and 1 As at 3.41 Å [1 more S at 4.15 Å]. Ta1 has 7 S at 2.21 to 2.74 Å [distorted TaS₇ pentagonal bipyramid]. Ta2 has 7 S at 2.21 to 2.80 Å [distorted TaS₇ pentagonal bipyramid]. As has 3 S (1 at 2.22, 1 at 2.24 and 1 at 2.27 Å) and 2 K at 3.41 and 3.88 Å. S1 and S4 have 1 Ta at 2.21 Å and 4 K at 3.13 to 3.40 Å. S2 has 1 S at 2.07 Å, 1 Ta at 2.43 Å (S–S–Ta 65°) and 3 K (1 at 3.31, 1 at 3.34 and 1 at 3.97 Å). S3 has 1 As at 2.24 Å, 1 Ta at 2.47 Å (As–S–Ta 107°) and 2 K at 3.23 and 3.41 Å. S5 has 1 S at 2.07 Å, 2 Ta at 2.45 and 2.80 Å and 3 K (1 at 3.41, 1 at 3.69 and 1 at 3.71 Å). S6 and S8 have 1 S at 2.05 to 2.06 Å, 1 Ta at 2.43 to 2.45 Å (S–S–Ta 65 to 66°) and 2 K at 3.20 to 3.41 Å. S7 has 1 S at 2.05 Å, 2 Ta at 2.44 and 2.74 Å and 2 K at 3.37 and 3.50 Å. S9 has 1 S at 2.06 Å, 2 Ta at 2.49 and 2.61 Å and 2 K at 3.63 and 3.85 Å. S10 has 1 As at 2.22 Å, 1 Ta at 2.46 Å (As–S–Ta 92°) and 1 K at 3.70 Å. S11 has 1 As at 2.27 Å, 1 Ta at 2.51 Å (As–S–Ta 90°) and 3 K (1 at 3.46, 1 at 3.48 and 1 at 3.88 Å). The shortest Ta–Ta distance is 3.51 Å, K–Ta 3.96 Å and K–K 3.97 Å.", "Formation energy: −0.945 eV per atom, from bcc K (space group Im-3m), bcc Ta (space group Im-3m), black As (space group Cmce; HSEsol puts this form 19 meV per atom lower than grey As) and orthorhombic S₈ (space group Fddd).", "Magnetism: no moments.", "r²SCAN had relaxed the crystal to 25.49 Å³ per atom.", "Band gap (HSEsol): 2.73 eV, indirect, from the zone-boundary point k = (1, 0, 0) to a point near k = (0.87, 0, −0.58). At their nearest, the two edges' k-points lie 0.28 Å⁻¹ apart. The least direct gap is 2.81 eV, at a point near k = (0.2, 0.8, −0.37). On this structure r²SCAN's gap is 2.14 eV, and its least direct gap is 2.23 eV. Here k is in the reciprocal axes of the conventional cell."]}, "run_times": {"this_calculation": ["The learned potential PET-MAD, first guess at the structure, which DFT may not use (34 atoms): 16 s on 4 vCPUs (AMD EPYC).", "r²SCAN single point, 3 runs (34 atoms): from 14 s (12 k-points, spin-polarised) to 32 s (48 k-points) on 16 vCPUs, summing to 74 s.", "r²SCAN single point (34 atoms, 9 k-points): 22 s on 4 vCPUs (Intel Xeon).", "r²SCAN relaxation (34 atoms, 12 k-points, 7 steps): 33 s on 16 vCPUs (Intel Xeon).", "HSEsol relaxation (34 atoms, 9 k-points, 7 steps): 10 min on 32 vCPUs (AMD EPYC).", "r²SCAN single point with band energies, 3 runs (34 atoms, 12 k-points): from 43 s (bands at 30 k-points) to 58 s (bands at 53 k-points) on 16 vCPUs (Intel Xeon), summing to 2.6 min.", "HSEsol single point with band energies (34 atoms, 12 k-points, bands at 2 k-points): 4.8 min on 32 vCPUs (Intel Xeon).", "Together these used 9.2 vCPU-hours."]}}